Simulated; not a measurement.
{"formula": "Al3Sn(BO3)4", "space_group": "R32", "property": "effective masses", "method": {"name": "r²SCAN without spin–orbit coupling or phonons, as the bare bands' conductivity masses, averaged over each edge's carriers at 300 K", "program": "The DFT code and BoltzTraP2 26.3.1"}, "notes": ["A carrier's mass is the harmonic mean over directions.", "The distance to the next band is the least at one k-point, among the states within 0.1 eV of the edge.", "The moments are held in their order, which a real crystal may have lost at 300 K. Another order, even of nearly the same energy, can halve or double a heavy mass.", "The magnetic cell is 4 times as large as the crystal's primitive cell. That folds the bands, so the next band can be the same one, brought from another wavevector.", "The remaining notes are on the crystal's structure and ground state.", "r²SCAN can choose the wrong magnetic order, or give one to a crystal that really has none."], "caution": "Some of these results are doubtful; see the notes after them.", "values": {"electron_mass_mₑ": 4.0, "electron_masses_by_direction_mₑ": {"in the ab plane": 6.4, "along c": 2.3}, "electron_density_of_states_mass_mₑ": 4.4, "effective_density_of_conduction_states_at_300_K_per_cm3": 2.3e+20, "distance_to_the_next_conduction_band_of_its_spin_eV": 0.09, "hole_mass_mₑ": 8.4, "hole_masses_by_direction_mₑ": {"in the ab plane": 7.8, "along c": 9.9}, "hole_density_of_states_mass_mₑ": 9.2, "effective_density_of_valence_states_at_300_K_per_cm3": 7e+20, "distance_to_the_next_valence_band_of_its_spin_eV": 0.01}, "structure": {"cell": {"a": 9.305, "c": 7.185}, "sites": [["Al", "9d", 0.5569, 0, 0], ["Sn", "3a", 0, 0, 0], ["B", "3b", 0, 0, 0.5], ["B", "9e", 0.4446, 0, 0.5], ["O", "9e", 0.5918, 0, 0.5], ["O", "9e", 0.8515, 0, 0.5], ["O", "18f", 0.0335, 0.2185, 0.1867]], "relaxed_in": "r²SCAN", "starting_structure": "a calculated one from the Alexandria database"}, "ground_state": {"method": "r²SCAN", "program": "dft", "energy_above_hull_meV_per_atom": 56, "magnetic_order": "antiferromagnetic"}, "notes_on_the_results": {"notes": ["The gap of these bands, 0.37 eV, is well under HSE06's, 1.06, so their edges may be other states than the real ones, or have other shapes.", "The remaining notes are on the crystal's structure and ground state.", "In r²SCAN, a gap as narrow as this crystal's is often half the real one, or less.", "By the formula's charges, its Sn has a partly filled s shell, so in the real crystal those ions may split into two valences, and have no moments. In our tests the lowest forms of BaBiO₃, SrBiO₃ and BiO₂ had two Bi sites and no moments."], "on_the_method": {"known_error": "We have no test on magnets or on bands as narrow as its electrons' and holes', whose masses depend strongly on the functional, and whose real carriers often hop as small polarons."}}, "run_times": {"this_property": ["r²SCAN single point with band energies, 8 runs (80 atoms, 4×4×4 k-mesh, spin-polarised): from 36 s (bands at 1 k-point) to 5.6 min (bands at 160 k-points) on 16 vCPUs (AMD EPYC), summing to 28 min.", "BoltzTraP2, band interpolation and Boltzmann transport (80 atoms, 8 bands, 216 irreducible k-points): 4 s on 4 vCPUs (Intel Xeon).", "Together these used 7.6 vCPU-hours."]}}